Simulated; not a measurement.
{"formula": "Ba12Cl5F19", "space_group": "P-62m", "property": "refractive index and optical absorption", "method": {"name": "r²SCAN by independent particles, moved to HSE06's gap, without excitons, local fields, phonons or spin–orbit coupling", "program": "dft", "known_error": "In our tests on 54 crystals with direct gaps over 1.2 eV, it missed the refractive index measured below the gap by 3% on average, while Abbe numbers were about a quarter too high, and absorption near the edge was often only half the measured."}, "notes": ["The onsets rest on HSE06's gap, which is too narrow in such halides, and leave out excitons, which lower a real edge and so take back part of that error. In our tests on five, that gap lay from 1.5 eV under the measured edge of absorption to 0.3 above it.", "The remaining notes are on the crystal's structure and ground state.", "The gap of a halide in r²SCAN is typically 25 to 35% too narrow, by our tests."], "structure": {"cell": {"a": 14.08, "c": 4.266}, "sites": [["Ba", "3f", 0.178, 0, 0], ["Ba", "3f", 0.6267, 0, 0], ["Ba", "6k", 0.1662, 0.4755, 0.5], ["Cl", "2c", "1/3", "2/3", 0], ["Cl", "3g", 0.8113, 0, 0.5], ["F", "1a", 0, 0, 0], ["F", "3f", 0.4386, 0, 0], ["F", "3g", 0.2797, 0, 0.5], ["F", "6j", 0.1823, 0.3759, 0], ["F", "6k", 0.1256, 0.6382, 0.5]], "relaxed_in": "r²SCAN", "starting_structure": "a calculated one from the Materials Project"}, "values": {"refractive_index_at_long_wavelengths": 1.62, "electronic_permittivity": 2.62, "refractive_index_at_589_nm": 1.63, "refractive_index_at_589_nm_by_polarisation": {"across c": 1.63, "along c": 1.64}, "birefringence_at_long_wavelengths": 0.006, "birefringence_at_589_nm": 0.006, "abbe_number": 68, "onset_of_direct_absorption_at_1_per_μm_eV": 7.93, "onset_above_band_gap_eV": 0.48, "onset_of_direct_absorption_at_10_per_μm_eV": 8.48, "direct_absorption_at_589_nm_per_μm": 0, "efficiency_of_an_ideal_solar_cell_0.5_μm_thick_by_direct_absorption_percent": 0.0}, "ground_state": {"method": "r²SCAN", "program": "dft", "energy_above_hull_meV_per_atom": 5, "magnetic_order": "none"}, "notes_on_the_results": {"notes": ["Every transition is moved up by 0.89 eV, which makes the least direct gap 7.45 eV, as in HSE06. That is also its band gap.", "The transition across r²SCAN's least direct gap, at Γ, is weak: its Kane energy 2|p|²/m is 0.42 eV, as a mean over polarisations (0.01 across c and 1.2 along c). That is summed over the 3 transitions within about 0.03 eV of the lowest. The first transition at that point whose mean Kane energy is 1 eV or more lies 0.50 eV higher.", "Direct absorption that is under 1 per μm, but can still matter in a thick piece, begins at the least direct gap of 7.45 eV.", "Some polarisation reaches 1 per μm at 7.53 eV, and at 8.00 eV all of them do, a spread of 0.47 eV. By axis, it is first reached at 8.00 eV across c and 7.53 eV along c. In between, the strongest absorption falls back to 0.92 per μm, at 7.74 eV.", "Up to 14 eV, the mean ε₂, smoothed by 0.1 eV, has peaks of 3.9 at 9.5 eV and 4.2 at 10.6 eV."]}, "run_times": {"this_property": ["HSE06 single point with band energies (36 atoms, 20 k-points, bands at 4 k-points): 51 s on 32 vCPUs (AMD EPYC).", "r²SCAN single point with independent-particle optics (36 atoms, 28 k-points, 366 bands, k·p interpolation between the k-points): 4.9 min on 4 vCPUs (AMD EPYC).", "r²SCAN single point with independent-particle optics (36 atoms, 28 k-points, 1 k-point for the optics, 160 empty bands): 2.1 min on 4 vCPUs (AMD EPYC).", "Together these used 55 vCPU-minutes."]}}